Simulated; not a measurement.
{"formula": "Tl3TmY2S6", "space_group": "C2/m", "property": "Bader charges", "method": {"name": "r²SCAN+rVV10, with Bader's analysis of the density", "program": "our DFT code", "known_error": "In our tests on ten compounds of lanthanides with 4f in the core, our DFT code's charge on the lanthanide was 0.03 to 0.08 e higher than VASP's, and no other element's differed by more."}, "notes": ["A Bader charge is not an oxidation state: in a salt it's usually smaller, and in an alloy it also counts how the atoms share the space.", "Our own script averages the atoms' charges, and gives any maximum of the density on a bond between two like atoms of a non-metal or metalloid to those atoms.", "The values leave out spin–orbit coupling.", "The remaining notes are on the crystal's structure and ground state.", "Tm is calculated as trivalent, with its 4f electrons held in the core, so their moment and levels are left out. Its PAW file is pslibrary's, regenerated with an added f projector that was set by agreement with VASP.", "Tm's empty 4f level may really lie below the conduction band, and narrow the gap.", "The gap in r²SCAN+rVV10 is typically 20 to 30% too narrow, by our tests.", "With spin–orbit coupling a gap in r²SCAN+rVV10 is usually too narrow, so it needn't be nearer the real one than the gap without.", "The ground state's values with spin–orbit coupling are our DFT code's without it, plus the changes that VASP finds in r²SCAN, since our DFT code can't add it with our PAW files that hold 4f electrons in the core."], "caution": "The crystal's structure or ground state is in some doubt; see the notes after the results.", "values": {"mean_charges_e": {"Tl": 0.62, "Tm": 1.97, "Y": 2.02, "S": -1.31}, "mean_basin_volumes_Å3": {"Tl": 29.2, "Tm": 14.4, "Y": 14.4, "S": 29.2}}, "structure": {"cell": {"a": 6.879, "b": 11.915, "c": 7.804, "beta": 107.09}, "sites": [["Tl", "2a", 0, 0, 0], ["Tl", "4g", 0, 0.3327, 0], ["Tm", "2d", 0, 0.5, 0.5], ["Y", "4h", 0, 0.1667, 0.5], ["S", "4i", 0.2374, 0, 0.6996], ["S", "8j", 0.2309, 0.3354, 0.6987]], "relaxed_in": "r²SCAN+rVV10", "starting_structure": "a calculated one from the Alexandria database"}, "ground_state": {"method": "r²SCAN+rVV10", "program": "our DFT code", "energy_above_hull_meV_per_atom": 1, "magnetic_order_without_4f_moments": "none"}, "notes_on_the_results": {"notes": ["The remaining notes are on the crystal's structure and ground state.", "The ground state's band edges weren't searched for again with spin–orbit coupling, so its gap with that may be too wide."]}, "run_times": {"this_property": ["Our DFT code, r²SCAN+rVV10 single point with Bader charges (12 atoms, 180 k-points): 20 s on 16 vCPUs (Intel Xeon)."]}}